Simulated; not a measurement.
{"formula": "La6ZnGe", "space_group": "I4/mmm", "property": "plasma frequency and Fermi velocity", "method": {"name": "r²SCAN", "program": "The DFT code and BoltzTraP2 26.3.1", "known_error": "In our tests on 28 metals, its plasma frequencies missed the measured ones by 13% in the median and were mostly too high, most of all in the magnets Fe and FeSn, at 1.7 and 2.6 times the measured."}, "notes": ["BoltzTraP2 interpolated the bands from 1391 irreducible k-points. The sums over the Fermi surface are at 300 K, without spin–orbit coupling. The plasma frequency is Drude's, unscreened. All electrons are taken to have one mean free path λ, which isn't calculated. Correlations that make electrons heavier are left out."], "values": {"plasma_frequency_eV": 2.46, "rms_fermi_velocity_1e5_m_per_s": 2.96, "resistivity_times_mean_free_path_1e-16_ohm_m2": 26.0, "lowest_plasma_frequency_eV": 2.0, "highest_plasma_frequency_eV": 2.66, "resistivity_times_mean_free_path_along_best_axis_1e-16_ohm_m2": 22.2, "resistivity_times_mean_free_path_along_worst_axis_1e-16_ohm_m2": 39.5}, "structure": {"cell": {"a": 5.601, "c": 15.562}, "sites": [["La", "4e", 0, 0, 0.2759], ["La", "8g", 0, 0.5, 0.1046], ["Zn", "2a", 0, 0, 0], ["Ge", "2b", 0, 0, 0.5]], "relaxed_in": "r²SCAN", "starting_structure": "a calculated one from the Alexandria database"}, "ground_state": {"method": "r²SCAN", "program": "dft", "energy_above_hull_meV_per_atom": 93, "magnetic_order": "none"}, "notes_on_the_results": {"notes": ["The plasma frequency is 2.66 eV in the ab plane and 2.00 along c, with a root mean square of 2.46. On their own k-mesh, these sums have 0.81 states per eV and atom at the Fermi level.", "The resistivity times λ is 22.2 × 10⁻¹⁶ Ω m² in the ab plane and 39.5 along c, with a harmonic mean of 26.0."]}, "run_times": {"this_property": ["r²SCAN single point with band energies, 2 runs (8 atoms, 200 k-points): 22 s (bands at 38 k-points) and 45 s (bands at 89 k-points) on 4 vCPUs (Intel Xeon).", "r²SCAN single point with band energies, 7 runs (8 atoms, 200 k-points): from 11 s (bands at 320 k-points) to 32 s (bands at 1,391 k-points) on 16 vCPUs, summing to 2.2 min.", "BoltzTraP2, band interpolation and Boltzmann transport, 5 runs (8 atoms, 7 bands): from 3 s (38 irreducible k-points) to 14 s (1,391 irreducible k-points) on 4 vCPUs (AMD EPYC), summing to 28 s.", "Together these used 42 vCPU-minutes."]}}